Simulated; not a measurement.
{"formula": "Ti5Mo4Zn", "space_group": "P4/mmm", "property": "optical response and colour of a metal", "method": {"name": "r²SCAN", "program": "dft", "known_error": "In our tests on 21 metals, its reflectance near 633 nm missed the measured one by 4 percentage points in the median, but by 19 to 28 in copper, TiN and AuAl₂, and in an earlier test by 38 in VN."}, "notes": ["The spectrum is that of independent particles, without local fields or spin–orbit coupling. The free electrons' damping isn't calculated, but taken as 0.1 eV. The transitions between bands are smeared by 0.1 eV, and their lifetimes, which would smooth peaks and dips, are left out.", "A reflectance is a flat surface's at normal incidence, and the colour is that of its mirror reflection in daylight. They and ε are means over polarisations. The film is free-standing and has that mean ε, and the sunlight is AM1.5G. The sphere is far smaller than the wavelength, and a value for a range is a mean over photon energy.", "The lowest plasmon is taken as the first energy at which ε₁ rises through zero with an ε₂ under 2, or under 5 if that zero is sharp. The strongest peak of energy loss can lie far higher. Over 8 eV ε₁ often grazes zero, so the plasmon can be many eV wide, and another zero could have counted. Its energy hasn't been tested against measurement."], "values": {"unscreened_plasma_energy_of_free_electrons_eV": 5.35, "least_unscreened_plasma_energy_over_polarisations_eV": 3.55, "polarisation_of_plasmon_and_onset": "across c", "lowest_plasmon_eV": 11.34, "interband_onset_eV": null, "reflectance_percent": {"450 nm": 53, "550 nm": 51, "633 nm": 53, "650 nm": 54}, "permittivity_at_633_nm": {"ε1": -0.29, "ε2": 19}, "interband_ε2": {"0.5 eV": 93, "0.75 eV": 60, "1 eV": 42, "1.25 eV": 24, "1.5 eV": 18, "2 eV": 18, "3 eV": 19, "5 eV": 12}, "plasmonic_quality_−ε1/ε2_at_633_nm": 0.02, "colour_CIELAB": {"L*": 77, "a*": 1, "b*": -1, "C*": 1}, "sunlight_absorbed_by_an_opaque_piece_percent": 35, "daylight_through_a_10_nm_film_percent": 23, "width_of_hyperbolic_range_eV": 0.0, "absorption_of_a_small_sphere_in_water_um2_per_um3": {"400 to 700 nm": 13, "700 to 1350 nm": 4.9}, "mean_interband_ε2_from_800_to_2500_nm": 44}, "structure": {"cell": {"a": 3.189, "c": 15.452}, "sites": [["Ti", "1a", 0, 0, 0], ["Ti", "2g", 0, 0, 0.2025], ["Ti", "2g", 0, 0, 0.3952], ["Mo", "2h", 0.5, 0.5, 0.0992], ["Mo", "2h", 0.5, 0.5, 0.3035], ["Zn", "1d", 0.5, 0.5, 0.5]], "relaxed_in": "r²SCAN", "starting_structure": "a calculated one from the Alexandria database"}, "ground_state": {"method": "r²SCAN", "program": "dft", "energy_above_hull_meV_per_atom": 74, "magnetic_order": "none"}, "notes_on_the_results": {"notes": ["The free electrons' plasma energy is 5.35 eV (6.1 across c and 3.6 along c). The plasmon is given for light polarised across c, where the crystal conducts best. That polarisation's ε₁ first rises through zero at 1.85 eV, but with an ε₂ of 19 that is too damped to count as a plasmon. The lowest zero that is sharp, or has little loss, is the plasmon at 11.34 eV.", "Up to 8 eV, the mean ε₂ of the transitions between bands has local peaks of 21 at 2.5 eV and 25 at 3.7 eV. For light polarised across c, the ε₂ of the transitions between bands is already over 1 at 0.3 eV, the lowest energy that is looked at, so no onset is given. A clear window, in which it stays under 1 just above the plasmon, is looked for only where the plasmon lies under 5 eV.", "At 633 nm, by axis, ε is 1.1 + 20i across c and −3.1 + 15i along c.", "Between 0.5 and 5 eV, a small sphere of it in water absorbs with its most prominent peak at 3.24 eV, where its cross-section for each volume is 19 μm² per μm³ and ε is 1.5 + 16i. By 5 eV that cross-section has risen further, to 39. The sphere's plasmon needs ε₁ near −3.5 and a small ε₂.", "From 1.86 eV to 2.06 eV, ε₁ is negative for one polarisation and positive for another. But to count as hyperbolic it has to be larger in size than ε₂ in both, and no such range is 0.05 eV wide. Within that stretch it comes nearest at 1.96 eV, where ε is 1.1 + 20i across c and −3.1 + 15i along c."]}, "run_times": {"this_property": ["r²SCAN single point with independent-particle optics (10 atoms, 392 k-points, 161 bands, k·p interpolation between the k-points): 1.9 min on 4 vCPUs (AMD EPYC)."]}}